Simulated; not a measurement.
{"formula": "CuScTiS4", "space_group": "Imma", "property": "Seebeck coefficient against doping and temperature", "of": {"carriers": "electrons"}, "method": {"name": "Boltzmann equation at a constant relaxation time, on r²SCAN's bands with spin–orbit coupling", "program": "The DFT code and BoltzTraP2 26.3.1", "known_error": "In our tests on six undoped semimetals at 300 K, it had the wrong sign in four, and missed the measured coefficients by 9 to 177 μV/K. In later tests with the DFT code on ScAs and WSi₂, whose bands overlap by over 1 eV, it had the right signs, and missed their small coefficients by up to 7 μV/K. In our tests on 18 doped crystals with gaps under 1 eV in r²SCAN, it missed 76 measured coefficients by 24 μV/K in the median, and nine in ten by under 100."}, "notes": ["BoltzTraP2 interpolated the bands from 271 k-points that symmetry leaves distinct, and misses further points near the edges by about 4 meV.", "Each mass is that of one parabolic band with as many electrons and the same conductivity or Seebeck coefficient. Those are of the electrons alone, and count the undoped crystal's own among them.", "The values without an axis are for grains of all orientations side by side.", "While one sign of carrier conducts, the coefficient depends on how the relaxation time changes with energy, and not on its length. The second set of values has scattering in proportion to the density of states, which in doped crystals missed measurements by more, nearly always falling short, and sometimes had the wrong sign. Among undoped semimetals it had the measured sign in CoSi, NbP, NbAs, TaAs and ScAs, but on r²SCAN's bands not in Fe₂VAl.", "Doping only moves the Fermi level in the static crystal's bands, which is crude at 10²¹ per cm³. Phonon drag and polarons are left out, and whether the crystal can be so doped or so heated isn't calculated.", "The remaining notes are on the crystal's structure and ground state.", "r²SCAN puts Cu's and Ag's filled d levels too high, so such a compound's gap is typically 0.6 to 1.1 eV too narrow, and can close."], "caution": "Some of these results are doubtful; see the notes after them.", "values": {"net_doping_per_cm3": [1e+18, 1e+19, 1e+20, 1e+21], "seebeck_coefficient_microvolt_per_K": {"300 K": [19, 5, -72, -41], "600 K": [32, 23, -58, -84], "900 K": [38, 33, -12, -108]}, "seebeck_coefficient_with_scattering_by_density_of_states_microvolt_per_K": {"300 K": [7, 6, -1, -7], "600 K": [13, 12, 4, -14], "900 K": [20, 20, 14, -13]}, "seebeck_coefficient_by_axis_microvolt_per_K": {"a": {"300 K": [45, 33, -87, -47], "600 K": [13, 4, -82, -93], "900 K": [-8, -12, -58, -119]}, "b": {"300 K": [-29, -44, -80, -26], "600 K": [10, 0, -73, -56], "900 K": [40, 36, -7, -77]}, "c": {"300 K": [25, 10, -37, -54], "600 K": [92, 85, 18, -106], "900 K": [115, 112, 75, -129]}}, "conductivity_over_relaxation_time_1e18_per_ohm_m_s": {"300 K": [3.3, 3.2, 4.7, 27], "600 K": [6.1, 6.1, 6.5, 26], "900 K": [11, 10, 10, 24]}, "conductivity_over_relaxation_time_by_axis_1e18_per_ohm_m_s": {"a": {"300 K": [4.5, 4.3, 5.3, 47], "600 K": [8.1, 8.1, 8.8, 44], "900 K": [14, 14, 15, 41]}, "b": {"300 K": [2.7, 2.8, 5.4, 26], "600 K": [5.6, 5.6, 6.5, 23], "900 K": [9.8, 9.8, 9.8, 20]}, "c": {"300 K": [2.6, 2.5, 3.5, 8.7], "600 K": [4.6, 4.5, 4.1, 9.6], "900 K": [7.9, 7.8, 7.0, 11]}}, "undoped_seebeck_coefficient_microvolt_per_K": {"300 K": 21, "600 K": 33, "900 K": 38}, "undoped_seebeck_coefficient_with_scattering_by_density_of_states_microvolt_per_K": {"300 K": 8, "600 K": 13, "900 K": 21}, "undoped_seebeck_coefficient_by_axis_microvolt_per_K": {"a": {"300 K": 46, "600 K": 14, "900 K": -7}, "b": {"300 K": -28, "600 K": 11, "900 K": 41}, "c": {"300 K": 27, "600 K": 93, "900 K": 116}}, "undoped_conductivity_over_relaxation_time_1e18_per_ohm_m_s": {"300 K": 3.3, "600 K": 6.1, "900 K": 11}, "undoped_conductivity_over_relaxation_time_by_axis_1e18_per_ohm_m_s": {"a": {"300 K": 4.5, "600 K": 8.1, "900 K": 14}, "b": {"300 K": 2.7, "600 K": 5.6, "900 K": 9.8}, "c": {"300 K": 2.6, "600 K": 4.7, "900 K": 7.9}}, "undoped_carriers_of_each_sign_per_cm3": {"300 K": 2.3e+19, "600 K": 6.5e+19, "900 K": 1.4e+20}, "fermi_level_above_the_conduction_band_bottom_eV": {"300 K": [0.06, 0.07, 0.13, 0.32], "600 K": [0.06, 0.07, 0.11, 0.31], "900 K": [0.06, 0.06, 0.09, 0.28]}, "conductivity_mass_in_electron_masses": {"300 K": [0.39, 0.41, 0.63, 1.0], "600 K": [0.67, 0.67, 0.75, 1.1], "900 K": [0.89, 0.89, 0.93, 1.2]}, "seebeck_mass_in_electron_masses": {"300 K": [0.43, 0.45, 0.68, 1.4], "600 K": [0.81, 0.82, 0.95, 1.5], "900 K": [1.1, 1.1, 1.2, 1.5]}, "highest_power_factor_over_relaxation_time_1e10_W_per_m_K2_s": {"300 K": 6.6, "600 K": 18, "900 K": 28}, "doping_at_that_power_factor_per_cm3": {"300 K": 4e+20, "600 K": 8e+20, "900 K": 1e+21}, "seebeck_coefficient_at_that_power_factor_microvolt_per_K": {"300 K": -73, "600 K": -90, "900 K": -108}, "with_a_coefficient_of_at_least_100_microvolt_per_K": {"highest_power_factor_over_relaxation_time_1e10_W_per_m_K2_s": {"600 K": 18}, "doping_at_that_power_factor_per_cm3": {"600 K": 6e+20}, "seebeck_coefficient_at_that_power_factor_microvolt_per_K": {"600 K": -100}}, "overlap_of_these_bands_eV": 0.09}, "structure": {"cell": {"a": 7.133, "b": 7.26, "c": 10.209}, "sites": [["Cu", "4e", 0, 0.25, 0.6242], ["Sc", "4a", 0, 0, 0], ["Ti", "4c", 0.25, 0.25, 0.25], ["S", "8h", 0, 0.015, 0.2517], ["S", "8i", 0.2489, 0.25, 0.0122]], "relaxed_in": "r²SCAN", "starting_structure": "a calculated one from the Alexandria database"}, "ground_state": {"method": "r²SCAN", "program": "dft", "energy_above_hull_meV_per_atom": 0, "magnetic_order": "none"}, "notes_on_the_results": {"notes": ["The undoped crystal's own electrons and holes change the coefficient by 10 μV/K or more up to 10²⁰ per cm³ at 300 K, up to 10²⁰ at 600 K and up to 10²¹ at 900 K, and the second set's often at heavier doping and lower temperature too. Those values, of which some even have their sign reversed, hang on the overlap, and on giving electrons and holes the same relaxation time. r²SCAN can close a real gap. HSE06 gives these bands a gap of 0.34 eV.", "The bands have an overlap of 0.09 eV, against an overlap of 0.10 eV without spin–orbit coupling. A narrow gap or an overlap can change much with the method, and these results with it.", "Within 0.3 eV of their bottom, the conduction bands have minima at a point near k = (0.11, 0, 0) (2 valleys), at the zone-boundary point k = (0, 0, 1) (one valley, 0.18 eV higher) and at Γ (one valley, 0.22 eV higher). Here k is in the reciprocal axes of the conventional cell. Valleys with a barrier of under 15 meV between them count as one.", "If the real crystal has a gap, even HSE06 may leave it too narrow or closed, since the structure was relaxed without one, which can move the bonds that set it.", "The undoped values hang on the overlap, and the coefficient above all on the assumption that electrons and holes have the same relaxation time.", "The highest power factor is sought among the dopings of 10¹⁷ to 10²¹ per cm³ that give the coefficient the carriers' own sign, and leave the Fermi level within 0.5 eV of the overlap. At 900 K it is still rising at one of those limits. At 300 and 600 K its coefficient is under 100 μV/K in size, so the carriers' own conduction of heat would leave a poor thermoelectric."]}, "run_times": {"this_property": ["r²SCAN+SOC single point with band energies, 4 runs (14 atoms, 192 k-points): from 26 s (bands at 30 k-points) to 67 s (bands at 101 k-points) on 16 vCPUs, summing to 2.8 min.", "BoltzTraP2, band interpolation and Boltzmann transport (14 atoms, 12 bands, 271 irreducible k-points): 13 s on 4 vCPUs (AMD EPYC).", "BoltzTraP2, band interpolation and search for valleys (14 atoms, 12 bands, 271 irreducible k-points): 13 s on 4 vCPUs (AMD EPYC).", "Together these used 47 vCPU-minutes."]}}